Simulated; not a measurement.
{"step": "N(CH3)2* + NH3* → HN(CH3)2* + NH2*", "face": "Mo(110)", "about": "Part of a network of reactions for the thermal atomic layer deposition of Mo on itself. The slab was cut from the crystal at rev-vdW-DF2's lattice (a = 3.149 Å), and is 6.7 Å thick, with its lowest 50% of atoms held. In rev-vdW-DF2's tests of this slab with Cl, CO and an adatom, a finer k-mesh than the energies' moved an energy of adsorption by up to 0.03 eV (1.5%), a wider cell (where the site was the same) by 0.02 eV (0.8%), and more held layers by 0.02 eV (0.9%), where the percentages are of those energies' mean size. ", "method": "Plane-wave PAW DFT in our DFT code. rev-vdW-DF2 made the structures and vibrations, from starts that learned potentials proposed, and r²SCAN+rVV10, optB88-vdW and RPBE are single points on those structures. optB88-vdW is close kin to rev-vdW-DF2, so their agreement shows little, and RPBE has no dispersion, so it binds large fragments too weakly. A star marks what is adsorbed. Each fragment is alone in its cell on a clean face, where a film that grows is crowded and rough. Energies are electronic, with no zero-point energy unless they say so. The slab is Mo64, with its lowest 32 atoms held, in a cell of 1.12 nm² by 25 Å, with a dipole correction. Its k-mesh is 2×2 shifted for structures and 3×3 for energies, which are extrapolated from a Gaussian smearing of 0.2 eV. Each energy had a search for lower electronic states. rev-vdW-DF2's also tested for a magnet, and the other methods have spin only where it found one. Wavenumbers are with the slab held still, so by the reduced mass the stretch of a bond to one of its atoms is too low, by up to about half where that atom is much the lighter. Reactants and products are each at their lowest found, and apart, from runs that aren't among those timed here. Atoms count as bonded within 1.22 times the sum of their covalent radii plus 0.1 Å, and hollows of different stacking aren't told apart.", "search": "The learned potential PET-MAD began 18 scans and 40 guesses with the bonds half made, and refined the lowest, which it also tried at 24 other places. DFT tried 3 of the lowest paths, and a lower one may exist. Moves between sites and conformers are taken to be faster than the step. One calculator jumped between all these structures, which is the likely cause of any warning on its trajectory's energy.", "known_errors": ["Against 15 barriers of small molecules on Ru, Rh, Ir and NiAl, derived from measurements (three are those of functionals that match molecular beams, one of them RPBE), the mean absolute error was 0.41 eV (46% of the mean size) in rev-vdW-DF2, 0.50 (55%) in r²SCAN+rVV10, 0.35 (39%) in optB88-vdW and 0.16 (18%) in RPBE. On average rev-vdW-DF2 put the 7 from the gas 0.56 eV (77%) too low, the 5 splittings on the surface 0.29 eV (31%) too low and the 3 recombinations 0.28 eV (22%) too high. In rev-vdW-DF2, 29 differences between them of over 0.2 eV (0.87 on average) were 58% off, and 86% had the right sign. So rev-vdW-DF2 missed our pass mark (0.2 eV and 25%, with differences under 50% off and 85% right in sign). RPBE met it. Trends between faces are barely tested. No measured case had a halogen, a precursor or a large ligand, or was on Mo or a silicide.", "A random 162 steps were searched again on PET-MAD alone, about three times as hard and from another seed. In rev-vdW-DF2 its top was over 0.1 eV lower (about 14% of a typical barrier) in 24, and that much higher in 11. Only 10 of the lower ones were converged saddles that lead to the products, and those were at most 0.5 eV lower.", "As a test of the program alone, VASP made r²SCAN+rVV10 single points on the same structures for 1099 steps of smaller fragments without spin. Its barriers differed from our DFT code's by a mean 0.004 eV (0.6% of their mean size), and by at most 0.03."], "outcome": "The top is a saddle that was converged on DFT's forces, with a negative curvature along its mode. DFT relaxations from its two sides gave the structures before and after it. Those could stop at 0.05 eV/Å, so either may be a shelf and no true minimum.", "top_above_the_reactants_eV": {"rev-vdW-DF2": 0.8, "r²SCAN+rVV10": 0.85, "optB88-vdW": 0.78, "RPBE": 0.73, "range": "0.12 eV, 15% of their mean size (0.07 eV without RPBE)"}, "reaction_energy_eV": {"rev-vdW-DF2": -0.08, "r²SCAN+rVV10": -0.08, "optB88-vdW": -0.1, "RPBE": -0.17, "range": "0.09 eV, 84% of their mean size (0.02 eV without RPBE)", "signs": "agree"}, "rates": {"about": "By transition-state theory, at kT/h over the highest in free energy of the top and the two sides, with no tunnelling, diffusion or count of equivalent paths. Where two fragments meet, a constant is per site, and is to be multiplied by both coverages. The adsorbate's atoms vibrate harmonically on a rigid slab, with imaginary modes and those under 50 cm⁻¹ raised to that, which understates the entropy of what is loosely bound.", "°C": [200, 300, 400], "forward": {"rev-vdW-DF2_zero_point_change_to_the_top_eV": -0.11, "rev-vdW-DF2_prefactor_over_the_top_at_300_°C_per_s": "1.9e+12", "log10_rate_constant_per_s": {"rev-vdW-DF2": [5.0, 6.3, 7.2], "r²SCAN+rVV10": [4.5, 5.8, 6.8], "optB88-vdW": [5.2, 6.4, 7.3], "RPBE": [5.7, 6.8, 7.7], "range": [1.2, 1.0, 0.9], "range_without_RPBE": [0.7, 0.6, 0.5]}}, "backward": {"rev-vdW-DF2_zero_point_change_to_the_top_eV": -0.17, "rev-vdW-DF2_prefactor_over_the_top_at_300_°C_per_s": "5.6e+12", "log10_rate_constant_per_s": {"rev-vdW-DF2": [5.2, 6.5, 7.5], "r²SCAN+rVV10": [4.6, 6.1, 7.1], "optB88-vdW": [5.1, 6.5, 7.5], "RPBE": [4.9, 6.3, 7.3], "range": [0.6, 0.4, 0.4], "range_without_RPBE": [0.6, 0.4, 0.4]}}}, "in_rev-vdW-DF2": {"apart": {"N(CH3)2*": "N to 2 Mo", "NH3*": "N to 1 Mo", "HN(CH3)2*": "N to 1 Mo", "NH2*": "N to 2 Mo"}, "along_the_path": {"before": {"eV_against_the_top_on_the_structures_mesh": -0.75, "parting_N10–H12_Å": 1.02, "forming_N5–H12_Å": 3.59, "bonded": "N to 2 Mo; N to 1 Mo"}, "top": {"eV_against_the_top_on_the_structures_mesh": 0.0, "parting_N10–H12_Å": 1.29, "forming_N5–H12_Å": 1.31, "bonded": "N to 1 Mo (×2)"}, "after": {"eV_against_the_top_on_the_structures_mesh": -0.86, "parting_N10–H12_Å": 3.26, "forming_N5–H12_Å": 1.03, "bonded": "N to 1 Mo; N to 2 Mo"}}, "at_the_top": {"bonds_to_the_slab_Å": {"N5–Mo(s)": [2.17], "N10–Mo(s)": [2.16]}, "own_bonds_Å": {"C1–N5": 1.47, "N5–C6": 1.47, "N5–H12": 1.31, "N10–H12": 1.29}, "bader_charge_e": -0.5, "bader_charges_e": {"C1": 0.3, "N5": -1.07, "C6": 0.29, "N10": -1.16}, "work_function_eV": {"clean": 4.84, "with_it": 3.99}, "d_band_centre_of_the_bonded_atoms_when_clean_eV": -0.21, "largest_move_of_a_slab_atom_Å": 0.16, "wavenumbers_cm-1": "1205i 46 88 103 146 194 215 236 254 284 429 470 480 551 654 725 897 1010 1054 1100 1110 1184 1367 1377 1397 1408 1416 1430 1435 1513 1613 2816 2869 2891 2930 2933 2955 3348 3435", "structure_Å": "C1 0.00 0.00 3.11; H2 1.09 0.16 3.06; H3 -0.49 0.91 2.73; H4 -0.28 -0.14 4.18; N5 -0.41 -1.17 2.32; C6 0.08 -2.39 2.95; H7 -0.31 -3.28 2.42; H8 -0.26 -2.46 4.01; H9 1.18 -2.44 2.95; N10 -3.01 -1.11 2.30; H11 -3.50 -1.89 2.75; H12 -1.72 -1.18 2.41; H13 -3.32 -0.25 2.76; Mo(s) -0.38 -1.04 0.16; Mo(s) -3.14 -1.06 0.15"}}, "run_times": ["a search for a fragment's poses with the learned potential PET-MAD (73 atoms): 129 s on 16 vCPUs (AMD EPYC).", "a search for a step's saddles with the learned potential PET-MAD (77 atoms): 924 s on 16 vCPUs (AMD EPYC).", "rev-vdW-DF2 search for a saddle and its ends in our DFT code, with the learned potential PET-MAD choosing the steps (77 atoms): 819 s on 16 vCPUs (AMD EPYC).", "rev-vdW-DF2 relaxation of a slab in our DFT code (64 atoms): 29 s on 16 vCPUs (AMD EPYC).", "rev-vdW-DF2 single point on a slab in our DFT code, with a search for lower electronic states, 3 runs (64 to 77 atoms): 20 to 281 s each on 16 vCPUs (AMD EPYC).", "r²SCAN+rVV10 single point on a slab in our DFT code, with a search for lower electronic states, 2 runs (64 to 77 atoms): 124 to 166 s each on 16 vCPUs (AMD EPYC).", "optB88-vdW single point on a slab in our DFT code, with a search for lower electronic states, 2 runs (64 to 77 atoms): 41 to 47 s each on 16 vCPUs (AMD EPYC).", "RPBE single point on a slab in our DFT code, with a search for lower electronic states, 2 runs (64 to 77 atoms): 35 to 45 s each on 16 vCPUs (AMD EPYC).", "rev-vdW-DF2 force constants of an adsorbate by finite differences in our DFT code, 3 runs (77 atoms): 274 to 415 s each on 16 vCPUs (AMD EPYC)."]}